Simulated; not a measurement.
{"formula": "Ba2FeScO5", "space_group": "P2_1/m", "property": "magnetic ground state among collinear orders", "method": {"name": "r²SCAN+U (U = 2.5 eV on Fe)", "program": "dft", "known_error": "On oxides and halides with a U in our tests, it told rightly whether a magnet has a net moment or is an antiferromagnet in 158 of 184, missed measured ordered moments by 0.3 μB on average, and gave an order to 10 of 11 that really have none. Its competing phases and elements may have used one too. Put on one zero, their energies agreed within 0.13 meV per atom in nine of ten, but about one magnetic run in fifty ended in another state."}, "notes": ["The moments are spins alone, and a site's is that within a sphere whose radius is about 0.4 of its atom's shortest bond.", "A label such as O2 counts that element's sites, in the structure's order.", "In our tests on oxides, the gap in r²SCAN with a U missed measured ones by 0.5 eV on average, and was about as often too wide as too narrow."], "caution": "Some of these results are doubtful; see the notes after them.", "structure": {"cell": {"a": 7.171, "b": 5.888, "c": 7.311, "beta": 115.43}, "sites": [["Ba", "2e", 0.1383, 0.25, 0.3659], ["Ba", "2e", 0.6263, 0.25, 0.8837], ["Fe", "2e", 0.6673, 0.25, 0.3403], ["Sc", "2e", 0.1079, 0.25, 0.8786], ["O", "2a", 0, 0, 0], ["O", "2e", 0.384, 0.25, 0.1695], ["O", "2e", 0.791, 0.25, 0.6225], ["O", "4f", 0.2297, 0.004, 0.7445]], "relaxed_in": "r²SCAN+U (U = 2.5 eV on Fe)", "starting_structure": "a guess, made by putting other elements into another crystal's structure, and relaxing or resizing it with learned potentials"}, "values": {"magnetic_order": "antiferromagnetic", "kind_of_order_is_decided_in_this_method": true, "net_moment_μB_per_formula_unit": 0.0, "site_moments_μB": {"Fe": [3.68, -3.68], "O2": [0.17, -0.17], "O3": [0.18, -0.18], "O4": [0.17, -0.17]}, "list_of_orders": [{"order": "the ground state's order (spins opposed in half of the Fe–Fe pairs at 4.97 Å, half at 5.38 Å, all at 7.17 Å and none at 7.31 Å)", "energy_meV_per_magnetic_atom": -6.5}, {"order": "spins opposed in half of the Fe–Fe pairs at 4.97 Å, half at 5.38 Å, none at 7.17 Å and all at 7.31 Å", "energy_meV_per_magnetic_atom": -6.4}, {"order": "spins opposed in half of the Fe–Fe pairs at 4.97 Å, half at 5.38 Å, all at 7.17 Å and all at 7.31 Å", "energy_meV_per_magnetic_atom": -5.6}, {"order": "spins opposed in half of the Fe–Fe pairs at 4.97 Å, half at 5.38 Å, none at 7.17 Å and none at 7.31 Å", "energy_meV_per_magnetic_atom": -5.1}, {"order": "spins opposed in all of the Fe–Fe pairs at 4.97 Å, all at 5.38 Å, all at 7.17 Å and none at 7.31 Å", "energy_meV_per_magnetic_atom": -4.5}, {"order": "parallel spins", "energy_meV_per_magnetic_atom": 0}]}, "ground_state": {"method": "r²SCAN+U", "program": "dft", "energy_above_hull_meV_per_atom": 0}, "notes_on_the_results": {"notes": ["By their coarse meshes of k-points, the list's energies can be several meV off.", "Spins are opposed in half of the Fe–Fe pairs at 4.97 Å and in half at 5.23 Å. The spins form alternating (112) layers, 2.3 Å apart.", "This is the lowest state found from 13 collinear starts. The list's distances and energies, per Fe, are from rougher runs with fewer k-points, on the structure relaxed from parallel spins. With the full k-points, and relaxed only where that promised a gain, this state lies 6.5 meV per Fe below parallel spins. Relaxing this order promised next to no gain, so its structure is the one to which the parallel start relaxed. The list leaves out further states, from −5.0 up."]}}